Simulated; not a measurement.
{"formula": "La5Zn", "space_group": "P4/mmm", "property": "orbital make-up of the electronic states", "method": {"name": "r²SCAN, with Löwdin's projections of the states", "program": "our DFT code", "known_error": "In our tests on 61 crystals, our DFT code and VASP agreed within 0.05 eV on a centre and 1 point on a share nine times in ten, but another choice of orbitals often changes a share by 10 to 60% of itself, and typically moves a centre by 0.1 eV, or by 0.3 for an early metal's d and 0.7 for a metal's p."}, "notes": ["Our DFT code projects the states on free atoms' orbitals, made orthogonal by Löwdin's method, and our own script averages over energy, so counts and shares are approximate.", "The remaining notes are on the crystal's structure and ground state.", "r²SCAN can give a metal moments that are too large, or that the real one lacks, and can choose the wrong order."], "values": {"filled_shells": null, "shares_at_the_fermi_level_percent": null}, "structure": {"cell": {"a": 3.808, "c": 14.276}, "sites": [["La", "1a", 0, 0, 0], ["La", "2g", 0, 0, 0.3732], ["La", "2h", 0.5, 0.5, 0.1845], ["Zn", "1d", 0.5, 0.5, 0.5]], "relaxed_in": "r²SCAN", "starting_structure": "a calculated one from the Alexandria database"}, "ground_state": {"method": "r²SCAN", "program": "our DFT code", "energy_above_hull_meV_per_atom": 0, "magnetic_order": "antiferromagnetic"}, "notes_on_the_results": {"notes": ["A run for this analysis departs from the ground state's: the energy differs by over 25 meV per atom and a moment differs by 0.26 μB. So one of the two isn't converged, or they are in different states. For that reason its figures, which follow, don't count as the crystal's values. Filled states per atom, of the shells that this analysis covers, with their centre, and in brackets their mean energies around the 10% and the 90% mark: La 5d, 2.4 electrons at −0.88 eV (−2.26 to −0.16); La 4f, 0.1 electrons at −0.57 eV (−1.78 to −0.08); Zn 3d, 9.9 electrons at −7.16 eV (−7.22 to −7.10). Energies are from the Fermi level, and states are counted down to −12 eV, or −17 for La 5d and Zn 3d. A shell may have gaps between its marks, and a little weight in a distant band can pull either one far out. The d shell of La is wide enough to take in part of its neighbours' states, so its count can be too high. The f shell of La is empty in the free atom, so what is counted in it is mixed in from other states, and depends much on the projection.", "A run for this analysis departs from the ground state's: the energy differs by over 25 meV per atom and a moment differs by 0.26 μB. So one of the two isn't converged, or they are in different states. For that reason its figures, which follow, don't count as the crystal's values. States at the Fermi level, per eV and per atom of each element: La 5d 1.066, La 4f 0.111 and Zn 3d 0.010. So the states there are 81% La 5d, 8% La 4f and 10% in other orbitals. The d shell of La is wide enough to take in part of its neighbours' states, so its share can be too high. The f shell of La is empty in the free atom, so its share depends much on the projection. All the states, of both spins, per eV and atom: 1.098 at the Fermi level. Below it they average 1.472 over 0.3 eV and 1.363 over 1.5 eV, and above it 1.397 and 1.515. Within 1.5 eV of the Fermi level, and averaged over about 0.1 eV, that density is highest (2.20) at the upper end of that range. It is lowest (1.10) at the Fermi level."]}, "run_times": {"this_property": ["Our DFT code, r²SCAN single point with density of states, 4 runs (6 atoms, 1,445-point k-mesh for the density of states, spin-polarised): from 63 s (243 k-points) to 2.5 min (784 k-points) on 16 vCPUs (AMD EPYC), summing to 7.2 min."]}}